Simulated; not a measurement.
{"formula": "Y5Sb4Se", "space_group": "I4/mmm", "property": "Bader charges", "method": {"name": "r²SCAN+rVV10, with Bader's analysis of the density", "program": "our DFT code", "known_error": "In our tests on over 100 crystals, our DFT code's and VASP's mean charges of an element differed by 0.01 e in the median, and by about 0.3 e at most, in perchlorates, where our DFT code's match a calculation with all the electrons."}, "notes": ["Sites are numbered by element in the order of the structure's list, and are given only where an element's atoms differ by 0.05 e or more.", "A Bader charge is not an oxidation state: in a salt it's usually smaller, and in an alloy it also counts how the atoms share the space.", "Our own script averages the atoms' charges, and gives any maximum of the density on a bond between two like atoms of a non-metal or metalloid to those atoms.", "Electrons between the atoms, as in an electride, count as an atom's unless the density has a maximum there.", "The values leave out spin–orbit coupling."], "structure": {"cell": {"a": 4.32, "c": 30.469}, "sites": [["Y", "2a", 0, 0, 0], ["Y", "4e", 0, 0, 0.2003], ["Y", "4e", 0, 0, 0.4025], ["Sb", "4e", 0, 0, 0.0983], ["Sb", "4e", 0, 0, 0.3016], ["Se", "2b", 0, 0, 0.5]], "relaxed_in": "r²SCAN+rVV10", "starting_structure": "a calculated one from the Alexandria database"}, "values": {"mean_charges_e": {"Y": 1.74, "Sb": -1.78, "Se": -1.55}, "charges_of_unlike_sites_e": {"Y1": 1.77, "Y2": 1.72, "Y3": 1.73}, "mean_basin_volumes_Å3": {"Y": 16.7, "Sb": 41.4, "Se": 35.1}}, "ground_state": {"method": "r²SCAN+rVV10", "program": "our DFT code", "energy_above_hull_meV_per_atom": 15, "magnetic_order": "none"}, "notes_on_the_results": {"notes": ["The remaining notes are on the crystal's structure and ground state.", "Another structure of this formula, one from Alexandria in space group Immm, lies 11 meV per atom below the crystal."]}, "run_times": {"this_property": ["Our DFT code, r²SCAN+rVV10 single point with Bader charges (10 atoms, 324 k-points): 48 s on 4 vCPUs (Intel Xeon)."]}}